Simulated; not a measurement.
{"material": "Fm-3m SrF₂(111) on monolayer WS₂", "what": "A dielectric film's permittivity, and the inverse capacitance of its ideal interface, calculated in r²SCAN+rVV10", "check_against_measurements": "The interface capacitance from this method failed its check against measurements, so it is only an ideal, abrupt interface's and shouldn't be taken for a real device's. On six measured capacitors it did worse than guessing, being about 60 m²/F too low for two of amorphous Al₂O₃, for which sapphire stood in, and from 7 too low to 9 too high for the others. The permittivities were far better than guessing, but also missed the bars that were set beforehand: the static one through a few crystals with soft modes, and the electronic one narrowly.", "cell": {"method": "Both lattices are from r²SCAN+rVV10 in VASP, and the channel is strained to fit the film. This is the pair's smallest fit, whose faces needn't be those that would grow. The learned potential PET-MAD, with D3's dispersion, relaxed 32 placings and chose the endings and how the two lie, on a thicker channel that was then cut to one layer. r²SCAN+rVV10 in our DFT code then relaxed the stack to 0.01 eV/Å, within any symmetry that it nearly had, and with the channel's furthest plane of atoms held where that potential left it. The DFT runs have no spin. It wasn't searched for unstable modes, and nothing tests whether the two would react.", "film": {"bulk_lattice_lengths_A": [5.774, 5.774, 5.774], "atoms": 147, "thickness_between_outer_atoms_A": 21.5, "plane_at_the_interface_before_relaxing": "7 F"}, "channel": {"bulk_lattice_lengths_A": [3.167, 3.167, 12.419], "atoms": 36, "thickness_between_outer_atoms_A": 3.2, "plane_at_the_interface_before_relaxing": "12 S", "strain_in_the_plane": "−1.6% and −1.6%"}, "shortest_distance_across": "2.94 Å, from the channel's S to the film's F"}, "warnings": ["The film meets the channel with a bare cut of its crystal, whose atoms lack neighbours. A real, passivated face may lie further off, and each Å of vacuum adds 11.3 m²/F."], "definitions": "The permittivity is along the film's normal. For a film of thickness t, 1/C per area is t/(ε ε₀) plus this one interface's inverse capacitance, and a capacitor's other interface adds its own. t counts from where the film would begin if all its atoms had the density of its middle, and each Å by which that plane is moved into the film adds 11.29/ε m²/F. A negative value only means that the film acts thinner than t. The added oxide thickness is the same quantity in Å of SiO₂. The channel's quantum capacitance is left out, and is a further term in series, which can be far larger. Here t counts from 1.90 Å above the channel's highest atom. Our DFT code's own output counts t from the input's dielectric_boundary, midway between the two sides, so it prints another value.", "with_relaxed_ions": {"method": "r²SCAN+rVV10, on 3×3 k-points with 0.026 eV of Fermi–Dirac smearing. A charged sheet over the film draws in 3×10¹² electrons per cm², and the values come from a straight line through the potential's change in the film. The ions relax in its field, at 0 K, with the film free along its normal and in shear but clamped in its plane. Constant forces cancel those that the first relaxation left.", "program": "Our DFT code (PAW, 500 eV)", "known_error": "The permittivity was a median of 4% from measurements at room temperature, on 39 crystals, but four of the five measured above 30 came out 18 to 110% too high. The inverse capacitance failed its check, and in trials on about 40 stacks a thicker film, a tighter relaxation or an electrode's finer k-mesh moved it by up to 0.8 m²/F, but for one that then fell into another structure.", "errors_from_the_lines_bend_and_any_leak_alone": {"permittivity": 0.009, "inverse_capacitance_m2_per_F": 0.03}, "static_permittivity": 6.4, "inverse_interface_capacitance_m2_per_F": 6.0, "added_oxide_thickness_A": 2.1}, "with_frozen_ions": {"method": "r²SCAN+rVV10, on 3×3 k-points with 0.026 eV of Fermi–Dirac smearing. A charged sheet over the film draws in 3×10¹² electrons per cm², and the values come from a straight line through the potential's change in the film. The ions are frozen.", "program": "Our DFT code (PAW, 500 eV)", "known_error": "The permittivity was 5% too high on average, against 36 measured crystals. This inverse capacitance wasn't compared with measurements. A k-mesh twice as fine moved it by up to 0.3 m²/F on ten electrodes. VASP repeated it within 0.5 on five of the six stacks that had a value in both codes.", "errors_from_the_lines_bend_and_any_leak_alone": {"permittivity": 0.0006, "inverse_capacitance_m2_per_F": 0.02}, "electronic_permittivity": 2.18, "inverse_interface_capacitance_m2_per_F": 8.8, "added_oxide_thickness_A": 3.1}, "bulk_crystal": {"method": "The dielectric response of the film's bulk crystal in r²SCAN+rVV10, along the film's normal, at 0 K and in a fixed cell", "program": "our DFT code", "known_error": "Against measurements, the electronic value was 5% too high on average (41 crystals). The static one was a median of 5% off (43), but up to 60% too high where a mode is soft, and over three times too high in rutile.", "pressure_at_this_lattice_GPa": -0.4, "static_permittivity": 6.49, "electronic_permittivity": 2.18}, "structure": {"about": "As relaxed above. The first 147 atoms are the film's.", "cell_in_the_plane_A": [[-2.041, 10.607], [-8.165, -7.072]], "symbols": "F Sr F F Sr F F Sr F F Sr F F Sr F F Sr F F Sr F F Sr F F Sr F F Sr F F Sr F F Sr F F Sr F F Sr F F Sr F F Sr F F Sr F F Sr F F Sr F F Sr F F Sr F F Sr F F Sr F F Sr F F Sr F F Sr F F Sr F F Sr F F Sr F F Sr F F Sr F F Sr F F Sr F F Sr F F Sr F F Sr F F Sr F F Sr F F Sr F F Sr F F Sr F F Sr F F Sr F F Sr F F Sr F F Sr F F Sr F F Sr F F Sr F S W S S W S S W S S W S S W S S W S S W S S W S S W S S W S S W S S W S", "positions_A": "-6.12 -1.18 33.50; -6.12 -3.54 32.70; -4.07 -2.36 31.86; -6.12 -3.54 30.23; -4.08 -2.36 29.39; -6.12 -1.18 28.56; -4.08 -2.36 26.89; -6.12 -1.18 26.06; -6.12 -3.54 25.23; -6.12 -1.18 23.57; -6.12 -3.54 22.74; -4.08 -2.36 21.91; -6.12 -3.54 20.24; -4.08 -2.36 19.42; -6.12 -1.18 18.59; -4.08 -2.36 16.92; -6.12 -1.18 16.09; -6.12 -3.54 15.25; -6.12 -1.18 13.62; -6.12 -3.53 12.78; -4.06 -2.34 12.00; -8.16 2.36 33.50; -8.16 0.00 32.70; -6.12 1.18 31.86; -8.16 0.00 30.23; -6.12 1.18 29.39; -8.16 2.36 28.56; -6.12 1.18 26.89; -8.16 2.36 26.06; -8.16 0.00 25.23; -8.16 2.36 23.57; -8.16 0.00 22.74; -6.12 1.18 21.91; -8.16 0.00 20.24; -6.12 1.18 19.42; -8.16 2.36 18.59; -6.12 1.18 16.92; -8.16 2.36 16.09; -8.16 0.00 15.25; -8.16 2.36 13.62; -8.16 0.00 12.77; -6.13 1.17 12.02; -4.07 2.36 33.50; -4.08 0.00 32.70; -2.03 1.18 31.86; -4.07 0.00 30.23; -2.03 1.18 29.39; -4.08 2.36 28.56; -2.03 1.18 26.89; -4.08 2.36 26.06; -4.08 0.00 25.23; -4.08 2.36 23.57; -4.08 0.00 22.74; -2.03 1.18 21.91; -4.08 0.00 20.24; -2.03 1.18 19.42; -4.08 2.36 18.59; -2.03 1.18 16.92; -4.08 2.36 16.09; -4.08 0.00 15.25; -4.07 2.35 13.62; -4.07 0.00 12.78; -2.03 1.16 11.98; -6.12 5.89 33.50; -6.12 3.54 32.70; -4.07 4.71 31.86; -6.12 3.54 30.23; -4.08 4.71 29.39; -6.12 5.89 28.56; -4.08 4.71 26.89; -6.12 5.89 26.06; -6.12 3.54 25.23; -6.12 5.89 23.57; -6.12 3.54 22.74; -4.08 4.71 21.91; -6.12 3.54 20.24; -4.08 4.71 19.41; -6.12 5.89 18.59; -4.08 4.71 16.92; -6.12 5.89 16.09; -6.12 3.54 15.25; -6.12 5.90 13.61; -6.12 3.53 12.79; -4.06 4.71 12.05; -8.16 -4.71 33.50; -10.20 3.54 32.70; -8.16 4.71 31.86; -8.16 -7.07 30.23; -8.16 4.71 29.39; -8.16 -4.71 28.56; -8.16 4.71 26.89; -8.16 -4.71 26.06; 0.01 0.00 25.23; -8.16 -4.71 23.57; 0.01 0.00 22.74; -8.16 4.71 21.91; 0.01 0.00 20.24; -8.16 4.71 19.42; -8.16 -4.71 18.59; -8.16 4.71 16.92; -8.16 -4.71 16.09; -2.04 10.61 15.25; -8.16 -4.71 13.62; 0.00 0.00 12.78; -8.17 4.73 12.03; -2.03 5.89 33.50; -2.03 3.54 32.70; -8.16 -2.36 31.86; -2.03 3.54 30.23; -8.16 -2.36 29.39; -2.03 5.89 28.56; -8.16 -2.36 26.89; -2.03 5.89 26.06; -2.03 3.54 25.23; -2.03 5.89 23.57; -2.03 3.54 22.74; -8.16 -2.36 21.91; -2.03 3.54 20.24; -8.16 -2.36 19.42; -2.03 5.89 18.59; -8.16 -2.36 16.92; -2.03 5.89 16.09; -2.03 3.53 15.25; -2.03 5.89 13.62; -2.03 3.53 12.78; -8.15 -2.36 11.98; -2.03 -1.18 33.50; -4.08 7.07 32.70; -2.03 8.25 31.86; -4.07 7.07 30.23; -2.03 8.25 29.39; -2.03 -1.18 28.56; -2.03 8.25 26.89; -2.03 -1.18 26.06; -4.08 7.07 25.23; -2.03 -1.18 23.57; -4.08 7.07 22.74; -2.03 8.25 21.91; -4.08 7.07 20.24; -2.03 8.25 19.42; -2.03 -1.18 18.59; -2.03 8.25 16.92; -2.03 -1.18 16.10; -4.07 7.07 15.25; -2.03 -1.18 13.62; -4.07 7.08 12.79; -2.04 8.25 11.98; -5.55 1.86 6.01; -6.91 0.69 7.61; -5.55 1.89 9.17; -1.47 5.42 6.03; -2.84 4.24 7.60; -1.48 5.41 9.20; -6.58 -1.08 6.04; -7.94 -2.25 7.62; -6.58 -1.07 9.21; -3.51 -0.49 6.04; -4.88 -1.66 7.62; -3.52 -0.48 9.21; -2.48 2.46 6.03; -3.85 1.29 7.61; -2.50 2.48 9.19; -7.61 -4.02 6.04; -0.79 1.87 7.63; -7.59 -4.02 9.20; -4.54 -3.42 6.02; -5.90 -4.61 7.60; -4.54 -3.45 9.18; -0.46 0.10 6.05; -1.82 -1.07 7.63; -0.44 0.10 9.21; -7.61 4.23 6.01; -8.96 3.05 7.61; -7.58 4.22 9.16; -4.53 4.83 6.00; -5.89 3.64 7.57; -4.55 4.82 9.15; -3.51 7.78 6.04; -4.88 6.59 7.59; -3.53 7.75 9.20; -8.62 1.28 6.03; -1.81 7.18 7.62; -8.61 1.28 9.20"}, "run_times": ["structure search with the learned potential PET-MAD and D3 (219 atoms): 225 s on 16 vCPUs (Intel Xeon).", "r²SCAN+rVV10 relaxation of the stack in our DFT code (183 atoms): 183 s on 32 vCPUs (AMD EPYC).", "r²SCAN+rVV10 gating of the stack with frozen ions in our DFT code (183 atoms): 550 s on 32 vCPUs (AMD EPYC).", "r²SCAN+rVV10 gating of the stack with relaxed ions in our DFT code (183 atoms): 1,798 s on 60 vCPUs (Intel Xeon).", "r²SCAN+rVV10 dielectric response of the bulk crystal in our DFT code (3 atoms): 11 s on 16 vCPUs (AMD EPYC)."]}